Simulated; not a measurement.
{"formula": "Tl3NpBr6", "space_group": "P2_1/c", "property": "electric field gradients and quadrupole couplings", "method": {"name": "r²SCAN+U (U = 1 eV on Np)", "program": "dft", "known_error": "In our tests on 74 crystals, none a known magnet or with a U, 83 quadrupole couplings lay typically 10% from the measured ones, but small ones can be far off, and in four salts with nearly degenerate d orbitals Fe's Mössbauer splittings were mostly 1.6 to 3 times too large."}, "notes": ["The gradients are for atoms at rest. Vzz is the tensor's principal value of largest size. A coupling is the size of eQVzz/h, for the isotope's tabulated quadrupole moment Q (Stone, IAEA, INDC(NDS)-0833, 2021). A site's number counts its element's sites in the structure's order.", "Spin–orbit coupling is left out, which can move the gradients at and beside Tl and Np. In our tests it moved some heavy elements' by next to nothing, and Bi's in Bi₂Se₃ by over half.", "We haven't compared a gradient at Tl1 and Tl2 with measurement, so the known error doesn't cover it.", "The gradients are those of the magnetic state, whose order, uneven filling of the orbitals or slight distortion can give a site a gradient or an asymmetry that the structure's symmetry forbids. Where it makes a site's atoms differ, the largest is given. An NQR line leaves out the hyperfine field of that order, which would split it.", "The remaining notes are on the crystal's structure and ground state.", "The ground state's moments on neptunium are the spins alone, without the orbital moments that spin–orbit coupling brings. The real moments on neptunium, and their order, may be quite different, or they may vanish.", "With spin–orbit coupling a gap in r²SCAN+U is usually too narrow, so it needn't be nearer the real one than the gap without.", "r²SCAN+U can choose the wrong magnetic order, or give one to a crystal that really has none."], "caution": "Some of these results are doubtful; see the notes after them.", "values": {"sites": {"Tl1": {"Vzz_1e21_V_per_m2": 4.25, "asymmetry": 0.85}, "Tl2": {"Vzz_1e21_V_per_m2": 5.74, "asymmetry": 0.48}, "Np": {"Vzz_1e21_V_per_m2": null}, "Br1": {"Vzz_1e21_V_per_m2": 5.24, "asymmetry": 0.1, "Vzz_axis": "at 19° to its shortest bond (to Np)", "isotope": "79Br", "quadrupole_coupling_size_MHz": 39.1, "highest_NQR_line_MHz": 19.6}, "Br2": {"Vzz_1e21_V_per_m2": 8.44, "asymmetry": 0.44, "Vzz_axis": "towards a neighbouring Np", "isotope": "79Br", "quadrupole_coupling_size_MHz": 63.0, "highest_NQR_line_MHz": 32.5}, "Br3": {"Vzz_1e21_V_per_m2": -7.17, "asymmetry": 0.18, "Vzz_axis": "at 78° to its shortest bond (to Np)", "isotope": "79Br", "quadrupole_coupling_size_MHz": 53.5, "highest_NQR_line_MHz": 26.9}}}, "structure": {"cell": {"a": 7.675, "b": 8.714, "c": 13.042, "beta": 120.99}, "sites": [["Tl", "2a", 0, 0, 0], ["Tl", "4e", 0.1973, 0.0909, 0.7369], ["Np", "2d", 0.5, 0, 0.5], ["Br", "4e", 0.1345, 0.1657, 0.4477], ["Br", "4e", 0.2686, 0.7153, 0.4206], ["Br", "4e", 0.4146, 0.0682, 0.2603]], "relaxed_in": "r²SCAN+U (U = 1 eV on Np)", "starting_structure": "a calculated one from the Alexandria database"}, "ground_state": {"method": "r²SCAN+U", "program": "dft", "energy_above_hull_meV_per_atom": 28, "magnetic_order": "ferromagnetic", "kind_of_order_is_decided_in_this_method": false}, "notes_on_the_results": {"notes": ["In 10²¹ V/m², Vzz comes out as −6.17 (asymmetry 0.30) at Np. That isn't given as a value, since the f shell may be partly filled, and this calculation can't be relied on for which of its orbitals are filled.", "By Löwdin's projections, Br1's p orbital along the axis of Vzz holds 1.74 electrons, and the two across it 1.81 each on average; Br2's p orbital along the axis of Vzz holds 1.73 electrons, and the two across it 1.83 each on average; Br3's p orbital along the axis of Vzz holds 1.85 electrons, and the two across it 1.76 each on average. These counts move charge from anions to cations, so they compare only between sites with like neighbours, and to about 0.03 electron. In our tests an imbalance of under 0.2 electron followed the gradient poorly.", "Where the asymmetry is near 1, Vzz's sign and axis say little.", "The remaining notes are on the crystal's structure and ground state.", "The magnetic order is undecided, since the lowest states are too close to rank with confidence. The spins lie 7.7 Å or more apart and hardly couple, so they would be paramagnetic at all but the lowest temperatures.", "The electrons with a U may settle in several states, and this is the lowest that a search found in this cell."]}, "run_times": {"this_property": ["r²SCAN+U single point with electric field gradients (20 atoms, 60 k-points, spin-polarised): 81 s on 16 vCPUs (Intel Xeon).", "r²SCAN+U single point (20 atoms, 60 k-points, spin-polarised): 2.2 min on 16 vCPUs (Intel Xeon).", "Together these used 56 vCPU-minutes."]}}